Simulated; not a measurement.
{"formula": "BP", "space_group": "P6_3mc", "property": "point defect", "of": {"defect": "B on P's site"}, "method": {"name": "HSE06 supercell at one k-point, with the atoms held where r²SCAN left them after a search in PBEsol, and corrected for its size", "program": "VASP 6.6.1, with our DFT code for the band gap and the permittivities, our DFT code for the step to the valence-band top, and pydefect 0.10.1 for the correction", "known_error": "This sort of defect wasn't checked systematically, but donors' levels deeper than 0.1 eV were 0.3 eV from measured ones on average, and anion vacancies' 0.5 eV. Any check of this hybrid's levels against measurement, here or in the notes, used r²SCAN's step from the supercell's highest filled level to the valence-band top. None was repeated with the hybrid's own step, which is used here. That step is calculated in our DFT code, and is taken to be the same in VASP."}, "notes": ["Charges from 0 to −2 were calculated, in a supercell of 72 atoms whose images lie 9.6 Å apart. There, at one mean-value k-point, away from Γ, VASP relaxed six defect structures with PBEsol, and then, with r²SCAN, the best at each charge that the defect held. A relaxation stops, often at its first step in the second functional, once it is predicted to gain under 4 meV more in the first or 8 meV in the second, and that gain is counted. One that runs out of steps may have up to 50 meV left. The size correction (after Kumagai and Oba) uses a static permittivity of 8.6 to 9.1 by axis.", "Only the nearest neighbours are listed, so longer bonds may be left out.", "The remaining notes are on the crystal's structure and ground state.", "A real form can lie above another if it is made at high pressure or temperature. DFT can also misrank two forms, as r²SCAN puts rutile above anatase, and hcp Co above bcc.", "The gap in r²SCAN is typically 20 to 30% too narrow, by our tests."], "caution": "Some of these results are doubtful; see the notes after them.", "values": {"host_band_gap_eV": 1.71, "stable_charges": [0, -1, -2], "further_charges_may_be_stable": true, "transition_levels": [{"charges": "0/-1", "above_valence_band_eV": null, "below_conduction_band_eV": null}, {"charges": "-1/-2", "above_valence_band_eV": 0.88, "below_conduction_band_eV": 0.83}]}, "structure": {"cell": {"a": 3.191, "c": 5.295}, "sites": [["B", "2b", "1/3", "2/3", 0], ["P", "2b", "1/3", "2/3", 0.3742]], "relaxed_in": "r²SCAN", "starting_structure": "a calculated one from the Materials Project"}, "ground_state": {"method": "r²SCAN", "program": "our DFT code", "energy_above_hull_meV_per_atom": 14, "magnetic_order": "none"}, "notes_on_the_results": {"notes": ["VASP then ran HSE06 on four of the defect's structures and on the perfect cell, with the atoms held. Those are the states that were stable in r²SCAN or might become so, and the hybrid hasn't tested any other charge. The valence-band top is the perfect cell's highest level, moved by HSE06's own step from its k-point to the true top, and the gap of 1.7 eV is HSE06's by our DFT code. The step from the perfect cell's highest filled level to the valence-band top is 0.58 eV, by two HSE06 runs in our DFT code on r²SCAN's structures: the perfect supercell at its one k-point, and the crystal's own cell on a k-mesh. Having only one k-point shifts that level, usually downwards through the exact exchange, and counting the step from it cancels that error.", "A carrier that is widely spread in r²SCAN isn't shown to be localised in the hybrid. In so small a cell its exchange with itself and the size correction then make its level too deep, so that isn't settled. In our tests such acceptors came out 0.15 to 0.35 eV deeper than measured.", "As the Fermi level rises through the gap, the defect's charge goes from 0 to −1, then −2. (0/−1) isn't settled, and came out 0.34 eV above the valence-band top and 1.37 eV below the conduction-band bottom. (−1/−2) lies 0.88 eV above the valence-band top and 0.83 eV below the conduction-band bottom. No positive state was found to be stable in the gap.", "Counting from the valence-band top, the study from r²SCAN's energies, in the same gap, has (0/−1) not settled; (−1/−2) at 1.06 eV.", "At a charge of −2, it has 4 B at 1.80 to 1.84 Å, where P had 4 B at 1.96 Å. At a charge of −1, with one unpaired electron and 42% of the atoms' spin on two B, it has 4 B at 1.79 to 1.96 Å, where P had 4 B at 1.96 Å. At a charge of 0, it has 4 B at 1.77 to 2.08 Å, where P had 4 B at 1.96 Å.", "No run was made at a positive charge, since the search stops where PBEsol shows no level of the defect's own for more holes, so such a state isn't ruled out.", "The remaining notes are on the crystal's structure and ground state.", "The crystal lies 14 meV per atom above another structure of this formula, a measured one (COD 9008835) in space group F-43m."]}, "run_times": {"this_property": ["Our DFT code, r²SCAN single point (4 atoms, 245 k-points): 3 s on 4 vCPUs (Intel Xeon 6975P-C).", "Our DFT code, HSE06 single point with band energies (4 atoms, 405 k-points, bands at 1 k-point): 20 s on 16 vCPUs (Intel Xeon).", "Our DFT code, r²SCAN single point with band energies (4 atoms, 486 k-points, bands at 4 k-points): 3 s on 4 vCPUs (Intel Xeon 6975P-C).", "Our DFT code, r²SCAN DFPT Γ-point phonons, permittivity and Born charges with their ground state (4 atoms, 405 k-points, further k-points of its own for the field's response): 23 s on 4 vCPUs (Intel Xeon).", "pydefect, finite-size charge corrections, 13 runs: 2 to 5 s each on 4 vCPUs, summing to 34 s.", "Our DFT code, HSE06 single point of the perfect supercell for the step to the valence-band top (72 atoms, 1 k-point): 15 s on 16 vCPUs (Intel Xeon).", "Our DFT code, HSE06 single point with band edges for the step to the valence-band top (4 atoms, 405 k-points): 10 s on 16 vCPUs (Intel Xeon).", "Its runs, timed or not, include those on the perfect crystal, and the semilocal search for the defect's structures."]}}